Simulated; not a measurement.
{"formula": "Li3Pb2PaSe6", "space_group": "C2/m", "property": "relaxed structure and formation energy", "method": {"name": "r²SCAN+rVV10", "program": "dft", "known_error": "On compounds of Pa to Cm in our tests, with or without rVV10, it missed over 50 measured formation enthalpies by 0.07 to 0.08 eV per atom and 147 volumes by 2.2% on average. Its competing phases and elements may have used any of our builds. Put on one zero, their energies agreed within 0.13 meV per atom in nine of ten, but about one magnetic run in fifty ended in another state."}, "notes": ["The values with spin–orbit coupling rest on a further run, with no atom moved. All the others leave it out. With Pa to Cm we haven't tested the coupling's effect on the formation energy against measurement, and it can differ much between functionals and between programs.", "The hull is built from a list of measured and predicted phases of these elements, in the same method. Most of those were relaxed by a learned potential and then loosely by DFT, which in a few left the potential's cell as it was.", "In our tests the cohesive energies of Th to Cm missed by up to 1 eV per atom.", "Without spin–orbit coupling, which lowers free atoms of Tl, Pb, Bi and Po, the cohesive energy is too high.", "A label such as Li1 counts that element's sites, in the structure's order.", "The formation energy is relative to bcc Li, fcc Pb, tetragonal Pa and trigonal Se.", "Our list of phases has no other structure of this formula, so none was compared.", "Few compounds of Pa have been made, so a missing competing phase is likelier than usual.", "Protactinium has no stable isotope, so this crystal is radioactive.", "Without spin–orbit coupling, the gap in r²SCAN+rVV10 of a compound of Pb, Bi or Po can be far wider than the real one, as it is in PbTe and Bi₂Te₃.", "With spin–orbit coupling a gap in r²SCAN+rVV10 is usually too narrow, so it needn't be nearer the real one than the gap without."], "values": {"formation_energy_eV_per_atom": -1.216, "energy_above_hull_meV_per_atom": 11, "cohesive_energy_eV_per_atom": 4.06, "band_gap_eV": 1.25, "gap_is_direct": false, "least_direct_gap_eV": 1.27, "density_g_per_cm3": 6.41, "volume_Å3_per_atom": 24.59, "magnetic_order": "none", "formation_energy_with_spin_orbit_eV_per_atom": -1.185, "band_gap_with_spin_orbit_eV": 1.09, "least_direct_gap_with_spin_orbit_eV": 1.11, "dimensions_of_bonding": 3, "is_polar": false, "nearest_neighbours_Å": {"Li–Se": 2.75, "Pa–Se": 2.77, "Pb–Se": 3.02}, "neighbours": {"Li1": "6 Se (4 at 2.80 and 2 at 3.03 Å) [LiSe₆ octahedron, angles 83 to 97°]", "Li2": "6 Se (2 at 2.75, 2 at 2.76 and 2 at 3.15 Å) [LiSe₆ octahedron, uneven bonds, angles 79 to 97°]", "Pb": "6 Se (2 at 3.02, 2 at 3.03 and 2 at 3.04 Å) [PbSe₆ octahedron, angles 82 to 94°]", "Pa": "6 Se (2 at 2.77 and 4 at 2.80 Å) [PaSe₆ octahedron]", "Se1": "3 Li (2 at 2.75 and 1 at 3.03 Å), 1 Pa at 2.77 Å and 2 Pb at 3.02 Å", "Se2": "3 Li (1 at 2.76, 1 at 2.80 and 1 at 3.15 Å), 1 Pa at 2.80 Å and 2 Pb at 3.03 and 3.04 Å"}, "shortest_distances_of_other_pairs_Å": {"Li–Pa": 3.95, "Li–Li": 3.97}, "lowest_mixture_of_other_formulas": [{"formula": "Li3PaSe4", "space_group": "P2/c", "share_of_atoms": 0.667, "formation_energy_eV_per_atom": -1.506, "structure_is_from": "Alexandria"}, {"formula": "PbSe", "space_group": "Fm-3m", "share_of_atoms": 0.333, "formation_energy_eV_per_atom": -0.669, "structure_is_from": "the Materials Project"}], "energy_above_that_mixture_meV_per_atom": 11}, "structure": {"cell": {"a": 7.272, "b": 12.708, "c": 6.823, "beta": 110.58}, "sites": [["Li", "2a", 0, 0, 0], ["Li", "4g", 0, 0.3437, 0], ["Pb", "4h", 0, 0.1691, 0.5], ["Pa", "2d", 0, 0.5, 0.5], ["Se", "4i", 0.2729, 0, 0.752], ["Se", "8j", 0.2395, 0.3471, 0.7632]], "relaxed_in": "r²SCAN+rVV10", "before_relaxation": {"source": "a calculated one from the Alexandria database", "space_group": "C2/m", "cell": {"a": 7.307, "b": 12.96, "c": 6.864, "beta": 109.53}, "sites": [["Li", "2a", 0, 0, 0], ["Li", "4g", 0, 0.3578, 0], ["Pb", "4h", 0, 0.1721, 0.5], ["Pa", "2d", 0, 0.5, 0.5], ["Se", "4i", 0.2652, 0, 0.7482], ["Se", "8j", 0.2332, 0.3491, 0.761]]}}, "notes_on_the_results": {"notes": ["DFT reaches this structure both by itself and after a learned potential has taken the relaxation's first steps. No distortion of lower symmetry was looked for, except any that an order of spins or orbitals brings, so the crystal may be unstable against one.", "Through its 6 Se, each Li shares edges with 6 Li, 4 Pb and 2 Pa, and corners with 4 Pb and 2 Pa. Through its 6 Se, Pb shares edges with 6 Li, 3 Pb and 3 Pa, and corners with 6 Li. Through its 6 Se, Pa shares edges with 6 Li and 6 Pb, and corners with 6 Li.", "No moments survive from a start with parallel spins.", "The band gap is indirect, from the zone-boundary point k = (0, 1, 0) to the zone-boundary point k = (0, 1, 0.5). The least direct gap lies at the zone-boundary point k = (0, 1, 0). Here k is in the reciprocal axes of the conventional cell."]}, "run_times": {"relaxation_and_ground_state": ["The learned potential PET-MAD, first guess at the structure, which DFT may not use (12 atoms): 15 s on 4 vCPUs (AMD EPYC).", "r²SCAN+rVV10 single point, 3 runs (12 atoms): from 11 s (3×3×3 k-mesh) to 29 s (36 k-points, spin-polarised) on 4 vCPUs (Intel Xeon), summing to 67 s.", "r²SCAN+rVV10 single point (12 atoms, 135 k-points): 15 s on 16 vCPUs (Intel Xeon).", "r²SCAN+rVV10 relaxation, 2 runs (12 atoms): 14 s (3×3×3 k-mesh, 6 steps) and 17 s (36 k-points, 7 steps) on 16 vCPUs (Intel Xeon).", "r²SCAN+rVV10 single point with band energies, 2 runs (12 atoms, 36 k-points): 8 s (bands at 31 k-points) and 11 s (bands at 66 k-points) on 16 vCPUs (Intel Xeon).", "r²SCAN+rVV10+SOC single point with band energies, 2 runs (12 atoms, 3×3×3 k-mesh): 15 s (bands at 8 k-points) and 24 s (with a search for the band edges over many further k-points) on 16 vCPUs (Intel Xeon).", "Together these used 33 vCPU-minutes."]}}